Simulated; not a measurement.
{"formula": "In3Se4", "space_group": "R-3m", "property": "relaxed structure and formation energy", "method": {"name": "r²SCAN+rVV10", "program": "dft", "known_error": "On layered crystals in our tests, it missed measured formation enthalpies by 0.08 eV per atom and volumes by 1.9% on average."}, "notes": ["A learned potential took the relaxation's first steps, and DFT finished it. No distortion of lower symmetry was looked for, except any that an order of spins or orbitals brings, so the crystal may be unstable against one.", "The hull is built from a list of measured and predicted phases of these elements, in the same method. Most of those were relaxed by a learned potential and then loosely by DFT, which in a few left the potential's cell as it was.", "The states at the Fermi level are averaged over about 0.1 eV.", "A label such as In1 counts that element's sites, in the structure's order.", "The formation energy is relative to fcc In and trigonal Se.", "Our list of phases has no other structure of this formula, so none was compared."], "structure": {"cell": {"a": 3.997, "c": 38.235}, "sites": [["In", "3a", 0, 0, 0], ["In", "6c", 0, 0, 0.4264], ["Se", "6c", 0, 0, 0.1271], ["Se", "6c", 0, 0, 0.2906]], "relaxed_in": "r²SCAN+rVV10", "before_relaxation": {"source": "a calculated one from the Materials Cloud three-dimensional crystals database, as copied in the data set Massive Atomic Diversity", "space_group": "R-3m", "cell": {"a": 3.987, "c": 38.077}, "sites": [["In", "3a", 0, 0, 0], ["In", "6c", 0, 0, 0.4265], ["Se", "6c", 0, 0, 0.1277], ["Se", "6c", 0, 0, 0.2904]]}}, "values": {"formation_energy_eV_per_atom": -0.657, "energy_above_hull_meV_per_atom": 11, "cohesive_energy_eV_per_atom": 3.34, "band_gap_eV": 0.0, "states_at_fermi_level_per_eV_per_atom": 0.14, "unenhanced_sommerfeld_coefficient_mJ_per_K2_per_mol_of_atoms": 0.33, "density_g_per_cm3": 6.22, "volume_Å3_per_atom": 25.19, "magnetic_order": "none", "dimensions_of_bonding": 2, "is_polar": false, "nearest_neighbours_Å": {"In–Se": 2.65}, "neighbours": {"In1": "6 Se at 2.83 Å [InSe₆ octahedron]", "In2": "6 Se (3 at 2.65 and 3 at 3.00 Å)", "Se1": "3 In at 2.65 Å", "Se2": "6 In (3 at 2.83 and 3 at 3.00 Å)"}, "shortest_distances_of_other_pairs_Å": {"In–In": 4.0}, "lowest_mixture_of_other_formulas": [{"formula": "In2Se3", "space_group": "I4_1/amd", "share_of_atoms": 0.714, "formation_energy_eV_per_atom": -0.674, "structure_is_by_analogy": true}, {"formula": "InSe", "space_group": "R3m", "share_of_atoms": 0.286, "formation_energy_eV_per_atom": -0.654, "structure_is_from": "the Materials Project"}], "energy_above_that_mixture_meV_per_atom": 11}, "measured": ["Measured on In3Se4 (phase not stated): optical gap 0.55 eV (approximate, self-doped n-type)."], "notes_on_the_results": {"notes": ["The strongest bonds, judged by their lengths, form layers, and the shortest contact between those is Se–Se at 3.80 Å.", "No moments survive from a start with parallel spins."]}, "run_times": {"relaxation_and_ground_state": ["r²SCAN+rVV10 single point, 3 runs (7 atoms): from 4 s (196 k-points, light settings) to 13 s (64 k-points, spin-polarised) on 4 vCPUs (AMD EPYC), summing to 25 s.", "r²SCAN+rVV10 relaxation, 2 runs (7 atoms): 40 s (256 k-points, 8 steps) and 48 s (675 k-points, 6 steps) on 16 vCPUs (AMD EPYC).", "r²SCAN+rVV10 single point with band energies (7 atoms, 256 k-points, bands at 140 k-points): 9 s on 16 vCPUs (AMD EPYC).", "Together these used 28 vCPU-minutes."]}}